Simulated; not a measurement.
{"material": "amorphous SiO₂/largely crystalline HfO₂ with an oxide layer of 50% Al and 50% Lu", "family": "dipole layers between amorphous silica and largely crystalline hafnia", "design": {"dopant": "Al", "codopant": "Lu", "share": 50}, "added_cations_1e14_per_cm2": {"Al": 3.63, "Lu": 3.63}, "method": "Learned potentials made this structure. NEP89 quenched the two films, and PET-MAD relaxed them, and then, with every mass set to 25 u, melted the middle of the stack at 5000 K, held it at 3200 K for 4.5 ps, cooled it to 1400 K in 9 ps and then to 100 K, and relaxed it. r²SCAN at 500 eV (PAW, Γ point, dipole correction) then relaxed it for up to 12 steps, towards 0.12 eV/Å. Atoms tagged 0 stayed where the potentials put them, and those tagged 2 moved as one body. The undoped stacks' and crystalline oxides' values were calculated beforehand in the DFT code, with the same PAW files. A threshold shift is the vacuum step of a blank, which is the same stack with a layer of HfO₂, less this stack's.", "check_against_measurements": "This method missed its check: for six elements, differences between mean shifts were 0.32 V off, where 0.25 was allowed and predicting no change gives 0.44. That supports a large change's direction, and not its size. The other quantities are unchecked. Measured with Al alone, in other stacks: +40 mV for each 10¹⁴/cm² (Suarez-Segovia et al., IEEE Electron Device Letters), and +0.12 V for 0.56 nm of its oxide (Zheng et al., IEEE Transactions on Electron Devices, 2022). No measured shift was compared for Lu.", "limits": "There is no silicon channel, gate metal or fixed charge, and the layer was put at the interface by hand. The potentials have no explicit long-range electrostatics. PET-MAD's energies favour large dipoles more than r²SCAN's do, so it probably exaggerates differences between layers. The slab's free faces can set its gap. The melt's height is fixed by an assumed volume for each oxide, which the added thickness mostly repeats.", "note": "This is one small glass. Its step scatters from glass to glass by 0.6 to 1.2 V, depending on the layer, so only the mean of many is a prediction. A state's shares are as the DFT code divides it among the atoms, and another division would give other shares.", "zero_of_the_shifts": "The blank only adds HfO₂ to HfO₂, which should shift nothing, yet its vacuum step lies 0.26 ± 0.05 V from that of the stack with no layer, for an unknown cause. So the zero of these shifts is unsure by about that much, and those from the blank were mostly more negative than the measured ones. This layer's mean shift is negative from the blank and positive from the stack with no layer, so the calculation doesn't show which way it moves a threshold.", "threshold_shift_of_all_cells_V": {"mean": -0.135, "standard_error": 0.084, "cells": 128, "mean_from_the_stack_with_no_layer": 0.13}, "r2SCAN": {"vacuum_step_hafnia_less_silica_eV": -0.972, "slab_gap_eV": 3.728, "highest_filled_state_shares": {"O": 0.96, "Si": 0.0, "Hf": 0.04, "Lu": 0.0, "Al": 0.0}, "lowest_empty_state_shares": {"O": 0.39, "Si": 0.01, "Hf": 0.49, "Lu": 0.08, "Al": 0.02}, "threshold_shift_V": 0.006, "largest_force_left_eV_per_angstrom": 0.18, "dopants": {"Al": {"effective_coordination_number": 3.95, "oxygen_bond_angstrom": 1.74, "share_of_its_oxygens_on_Si": 0.43, "share_of_its_oxygens_on_Hf": 0.5}, "Lu": {"effective_coordination_number": 5.5, "oxygen_bond_angstrom": 2.24, "share_of_its_oxygens_on_Si": 0.52, "share_of_its_oxygens_on_Hf": 0.52}}, "Si_O_Si_bridges": 39, "oxygens_on_one_Si": 18, "O_O_bonds": 0}, "HSE06_on_that_structure": {"vacuum_step_hafnia_less_silica_eV": -1.093, "slab_gap_eV": 4.831}, "structure_from_the_learned_potentials": {"cell_angstrom": [10.5, 10.5, 29.0], "elements": "O Si Si Si O O O Si O O O O O O O Si O O Si Si O O Si O O Si O O Si O Si O Si O Si O O O Si O O O O O Si Si O O O Si O O O O Si O O Si O O O O O Si O Si O Si Si Si O O O O Hf O O O Hf Hf O Hf O Hf Hf O O Hf O O O O Hf O O O O Hf Hf O O O Hf O O Hf O O O O Hf O Hf Hf O O Hf Hf Hf O O O O O O O O O Hf O O Hf Hf Hf Hf O O O O Hf O O O O O Lu Lu Lu O O O O O O O Lu O Al Al Al O O O Al", "tags": "00010101100101010011101101110001011110000001000010010101011110101100010112121211111222221212111212222222112122211212121121221211112122121122211111111111111111111111", "positions_angstrom": [[7.743, 0.365, 5.723], [9.655, 6.299, 8.342], [7.18, 1.645, 6.598], [9.455, 6.202, 11.36], [1.966, 5.513, 5.926], [2.642, 3.955, 9.883], [10.245, 7.582, 7.557], [2.588, 9.272, 10.406], [4.137, 3.966, 12.104], [6.762, 8.245, 5.529], [7.498, 1.3, 8.177], [1.641, 3.084, 12.237], [8.402, 5.485, 7.692], [0.023, 3.586, 15.875], [0.429, 5.288, 8.264], [2.666, 4.105, 11.485], [3.124, 0.401, 6.95], [3.268, 7.054, 7.688], [2.314, 9.638, 14.306], [1.68, 7.152, 12.138], [9.926, 4.698, 11.418], [9.973, 4.476, 5.972], [4.91, 7.656, 11.056], [7.916, 5.204, 17.854], [5.882, 6.712, 7.516], [7.682, 6.214, 13.685], [8.246, 9.529, 12.738], [7.166, 10.314, 10.332], [1.796, 0.036, 7.82], [5.55, 1.588, 6.399], [4.544, 6.226, 8.274], [1.928, 0.122, 11.073], [3.195, 3.532, 8.366], [9.296, 6.72, 9.854], [2.394, 5.327, 15.678], [2.188, 5.608, 12.185], [6.418, 8.122, 11.314], [1.057, 1.199, 8.714], [6.973, 10.341, 8.725], [4.412, 6.795, 5.39], [4.245, 4.676, 7.892], [9.366, 8.758, 5.538], [4.045, 2.17, 8.475], [4.367, 6.98, 12.428], [7.913, 9.271, 6.118], [8.308, 4.665, 6.294], [7.144, 5.593, 5.491], [2.264, 9.379, 8.865], [0.023, 7.173, 12.221], [2.872, 6.86, 6.11], [5.365, 10.351, 8.367], [4.732, 6.572, 9.852], [7.734, 9.245, 7.767], [4.136, 9.069, 10.776], [6.051, 6.814, 5.904], [10.174, 1.835, 10.799], [7.751, 3.126, 6.268], [6.952, 9.591, 11.787], [3.659, 0.088, 14.174], [1.124, 0.23, 14.047], [8.762, 5.253, 14.412], [1.903, 3.441, 7.354], [8.09, 6.461, 12.168], [0.908, 4.65, 6.831], [1.983, 7.783, 10.711], [5.286, 10.278, 14.316], [0.64, 10.018, 6.849], [0.274, 8.526, 6.358], [4.538, 0.976, 7.517], [0.514, 0.629, 10.194], [1.712, 7.989, 5.72], [10.176, 9.797, 10.524], [5.708, 6.702, 17.339], [2.18, 5.71, 21.789], [7.705, 2.157, 19.597], [10.153, 2.215, 21.582], [9.98, 8.61, 15.276], [2.181, 9.211, 21.792], [2.264, 2.068, 19.415], [2.163, 5.784, 19.086], [3.709, 6.299, 15.293], [6.191, 5.727, 19.129], [6.522, 9.631, 17.752], [3.646, 9.209, 23.189], [6.311, 0.466, 22.088], [7.426, 2.218, 21.79], [4.898, 5.716, 21.605], [6.311, 7.464, 22.088], [6.694, 3.907, 19.938], [4.941, 0.463, 23.562], [0.318, 5.939, 18.108], [7.757, 3.966, 23.606], [7.702, 9.144, 19.247], [3.53, 0.446, 19.846], [1.584, 3.942, 19.834], [7.423, 9.216, 21.793], [1.063, 0.44, 19.901], [3.646, 2.209, 23.19], [8.903, 2.215, 23.17], [10.195, 7.465, 23.537], [7.755, 0.467, 23.605], [10.152, 5.714, 21.582], [3.645, 5.71, 23.187], [4.898, 9.215, 21.606], [9.374, 2.741, 18.635], [10.218, 0.604, 18.012], [2.498, 7.459, 23.606], [6.403, 0.468, 19.996], [2.498, 3.96, 23.605], [4.942, 7.461, 23.563], [1.066, 0.46, 22.07], [0.925, 9.452, 17.885], [0.595, 7.807, 16.648], [1.066, 3.96, 22.068], [7.854, 3.216, 15.747], [2.498, 0.459, 23.61], [4.336, 5.341, 13.506], [8.903, 5.714, 23.17], [9.737, 4.372, 17.596], [8.804, 0.637, 16.504], [10.197, 3.961, 23.538], [6.643, 7.486, 19.915], [10.194, 0.464, 23.538], [4.942, 3.963, 23.564], [2.511, 4.594, 17.139], [4.899, 2.216, 21.607], [3.9, 9.46, 17.93], [6.231, 0.757, 15.221], [2.334, 9.308, 19.334], [8.831, 0.352, 19.456], [2.181, 2.208, 21.792], [4.238, 7.928, 16.605], [1.066, 7.461, 22.068], [8.902, 9.214, 23.17], [5.065, 0.546, 18.501], [7.425, 5.715, 21.791], [4.242, 5.099, 18.936], [8.922, 8.451, 17.83], [7.756, 7.464, 23.604], [6.311, 3.965, 22.088], [10.151, 9.214, 21.582], [1.26, 1.817, 17.711], [2.688, 4.168, 14.555], [6.292, 5.294, 13.762], [5.299, 8.902, 15.185], [7.977, 9.05, 15.951], [1.364, 2.425, 14.412], [10.264, 9.466, 12.612], [5.818, 10.246, 12.785], [1.719, 7.505, 20.027], [2.615, 7.247, 17.688], [3.942, 2.313, 18.229], [7.396, 7.293, 14.827], [1.084, 6.207, 15.488], [2.358, 8.798, 15.675], [6.772, 5.227, 16.016], [5.181, 4.015, 16.256], [7.326, 1.647, 16.28], [9.185, 3.624, 14.723], [10.392, 3.124, 11.846], [1.965, 8.424, 13.17], [9.924, 2.678, 13.487], [6.63, 1.893, 17.893], [4.116, 3.919, 17.562]]}, "structure_after_r2SCAN": {"cell_angstrom": [10.5, 10.5, 29.0], "elements": "O Si Si Si O O O Si O O O O O O O Si O O Si Si O O Si O O Si O O Si O Si O Si O Si O O O Si O O O O O Si Si O O O Si O O O O Si O O Si O O O O O Si O Si O Si Si Si O O O O Hf O O O Hf Hf O Hf O Hf Hf O O Hf O O O O Hf O O O O Hf Hf O O O Hf O O Hf O O O O Hf O Hf Hf O O Hf Hf Hf O O O O O O O O O Hf O O Hf Hf Hf Hf O O O O Hf O O O O O Lu Lu Lu O O O O O O O Lu O Al Al Al O O O Al", "tags": "00010101100101010011101101110001011110000001000010010101011110101100010112121211111222221212111212222222112122211212121121221211112122121122211111111111111111111111", "positions_angstrom": [[7.743, 0.365, 5.723], [9.655, 6.299, 8.342], [7.18, 1.645, 6.598], [9.374, 6.127, 11.274], [1.966, 5.513, 5.926], [2.62, 3.938, 9.856], [10.245, 7.582, 7.557], [2.476, 9.186, 10.416], [4.004, 3.8, 12.129], [6.762, 8.245, 5.529], [7.498, 1.3, 8.177], [1.515, 2.99, 12.131], [8.402, 5.485, 7.692], [-0.152, 3.535, 15.735], [0.429, 5.288, 8.264], [2.569, 4.03, 11.455], [3.124, 0.401, 6.95], [3.268, 7.054, 7.688], [2.165, 9.557, 14.139], [1.556, 7.059, 12.019], [9.785, 4.611, 11.283], [9.973, 4.476, 5.972], [4.825, 7.523, 11.143], [7.888, 5.086, 17.614], [5.882, 6.712, 7.516], [7.592, 6.059, 13.471], [7.999, 9.538, 12.882], [7.162, 10.279, 10.33], [1.796, 0.036, 7.82], [5.55, 1.588, 6.399], [4.544, 6.226, 8.274], [1.857, 0.073, 11.05], [3.195, 3.532, 8.366], [9.276, 6.757, 9.818], [2.122, 5.308, 15.425], [2.052, 5.527, 12.048], [6.294, 8.133, 11.378], [1.057, 1.199, 8.714], [6.973, 10.341, 8.725], [4.412, 6.795, 5.39], [4.245, 4.676, 7.892], [9.366, 8.758, 5.538], [4.045, 2.17, 8.475], [4.374, 6.715, 12.459], [7.913, 9.271, 6.118], [8.308, 4.665, 6.294], [7.144, 5.593, 5.491], [2.264, 9.379, 8.865], [-0.09, 7.061, 12.189], [2.872, 6.86, 6.11], [5.365, 10.351, 8.367], [4.725, 6.532, 9.854], [7.734, 9.245, 7.767], [3.971, 8.902, 10.914], [6.051, 6.814, 5.904], [10.047, 1.787, 10.662], [7.751, 3.126, 6.268], [6.801, 9.615, 11.772], [3.466, 0.067, 14.042], [0.946, 0.118, 13.92], [8.763, 5.215, 14.202], [1.903, 3.441, 7.354], [7.971, 6.426, 11.984], [0.908, 4.65, 6.831], [1.799, 7.7, 10.586], [5.088, 10.283, 14.111], [0.64, 10.018, 6.849], [0.274, 8.526, 6.358], [4.538, 0.976, 7.517], [0.454, 0.576, 10.177], [1.712, 7.989, 5.72], [10.09, 9.754, 10.543], [5.595, 6.567, 17.043], [2.107, 5.63, 21.396], [7.65, 2.04, 19.261], [10.08, 2.135, 21.189], [9.807, 8.545, 14.886], [2.108, 9.13, 21.399], [2.23, 2.005, 18.984], [2.083, 5.75, 18.835], [3.401, 6.291, 15.039], [6.086, 5.626, 18.861], [6.481, 9.557, 17.354], [3.573, 9.129, 22.796], [6.238, 0.386, 21.694], [7.353, 2.137, 21.397], [4.825, 5.635, 21.212], [6.238, 7.384, 21.695], [6.625, 3.798, 19.587], [4.868, 0.383, 23.169], [0.242, 5.981, 17.903], [7.684, 3.886, 23.213], [7.641, 9.027, 18.826], [3.483, 0.4, 19.408], [1.419, 3.852, 19.432], [7.35, 9.136, 21.4], [1.014, 0.426, 19.486], [3.573, 2.129, 22.796], [8.83, 2.134, 22.777], [10.122, 7.384, 23.144], [7.682, 0.387, 23.212], [10.079, 5.633, 21.189], [3.572, 5.629, 22.794], [4.825, 9.135, 21.213], [9.35, 2.604, 18.34], [10.154, 0.609, 17.642], [2.425, 7.379, 23.213], [6.327, 0.382, 19.599], [2.425, 3.879, 23.212], [4.869, 7.381, 23.17], [0.993, 0.379, 21.677], [0.776, 9.401, 17.552], [0.287, 7.788, 16.388], [0.993, 3.879, 21.674], [7.643, 3.136, 15.377], [2.425, 0.379, 23.217], [4.337, 5.044, 13.595], [8.83, 5.633, 22.777], [9.744, 4.343, 17.465], [8.725, 0.58, 16.128], [10.124, 3.881, 23.145], [6.554, 7.421, 19.544], [10.121, 0.384, 23.145], [4.869, 3.883, 23.171], [2.341, 4.623, 16.901], [4.826, 2.136, 21.214], [3.85, 9.444, 17.498], [5.98, 0.731, 15.089], [2.282, 9.216, 18.894], [8.754, 0.22, 19.042], [2.108, 2.128, 21.399], [4.134, 7.826, 16.285], [0.993, 7.38, 21.675], [8.829, 9.134, 22.777], [5.01, 0.511, 18.067], [7.352, 5.635, 21.398], [4.173, 4.96, 18.584], [8.822, 8.275, 17.376], [7.683, 7.384, 23.211], [6.238, 3.885, 21.695], [10.078, 9.134, 21.189], [1.26, 1.731, 17.239], [2.439, 4.076, 14.411], [6.324, 5.029, 13.539], [5.199, 8.836, 14.844], [7.762, 9.009, 15.485], [1.216, 2.291, 14.327], [10.06, 9.327, 12.632], [5.631, 10.407, 12.595], [1.552, 7.488, 19.682], [2.632, 7.27, 17.557], [3.882, 2.282, 17.731], [7.224, 7.099, 14.643], [0.796, 6.158, 15.29], [2.195, 8.704, 15.488], [6.747, 5.153, 15.79], [4.911, 4.146, 15.677], [7.248, 1.574, 15.964], [9.067, 3.567, 14.524], [10.283, 3.049, 11.724], [1.882, 8.353, 13.008], [9.809, 2.564, 13.351], [6.583, 1.872, 17.561], [3.975, 3.921, 17.118]]}, "run_times": ["melt and quench of 2 cells with the learned potential PET-MAD, 64 runs (164 atoms): 1,995 to 9,779 s each on 4 vCPUs (AMD EPYC, Intel Xeon).", "r²SCAN relaxation, 128 runs (164 atoms): 112 to 1,323 s each on 16 vCPUs (AMD EPYC, Intel Xeon).", "HSE06 single point, 4 runs (164 atoms): 465 to 847 s each on 16 vCPUs (AMD EPYC, Intel Xeon)."]}